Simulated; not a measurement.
{"fragment": "SiH3SiH2", "formula": "Si2H5", "covered_by": "Si*, 18 in the cell, or 16.1 a nm²", "face": "CoSi₂(111)", "about": "Part of a network of reactions for the thermal atomic layer deposition of CoSi2 on itself. The slab was cut from the crystal at rev-vdW-DF2's lattice (a = 5.349 Å), and is 10.7 Å thick, with its lowest 50% of atoms held and Si outermost. In rev-vdW-DF2 it had the lowest surface energy of 18 endings of 9 low-index faces that aren't polar, each in its smallest cell, at chemical potentials midway between those of the film's equilibria with its two neighbouring solids. In rev-vdW-DF2's tests of this slab with Cl, CO and an adatom, a finer k-mesh than the energies' moved an energy of adsorption by up to 0.02 eV (1.6%), a wider cell (where the site was the same) by 0.01 eV (1.2%), and more held layers by 0.09 eV (7.5%), where the percentages are of those energies' mean size.", "method": "Plane-wave PAW DFT in our DFT code. rev-vdW-DF2 made the structures and vibrations, from starts that learned potentials proposed, and r²SCAN+rVV10, optB88-vdW and RPBE are single points on those structures. optB88-vdW is close kin to rev-vdW-DF2, so their agreement shows little. RPBE has no dispersion, so it binds large fragments too weakly, to the slab and to each other. A star marks what is adsorbed. Energies are electronic, with no zero-point energy unless they say so. PET-MAD ran with D3 dispersion. The slab is Co36Si72, with its lowest 54 atoms held, in a cell of 1.12 nm² by 32.5 Å, with a dipole correction. Its k-mesh is 2×2 shifted for structures and 3×3 shifted for energies, which are extrapolated from a Gaussian smearing of 0.2 eV. Each energy had a search for lower electronic states. rev-vdW-DF2's also tested for a magnet, and the other methods have spin only where it found one. In a bond or a structure the slab's atoms are marked (s) and the layer's (l), and z is from the slab's highest atom under the layer alone. Atoms count as bonded within 1.22 times the sum of their covalent radii plus 0.1 Å, and hollows of different stacking aren't told apart. Wavenumbers are with the slab held still, so by the reduced mass the stretch of a bond to one of its atoms is too low, by up to about half where that atom is much the lighter. The layer is held still too, so the stretch of a heavy atom's bond to one of its light atoms can be several times too low. The layer serves as the surface. Its atoms stay near their places in the lowest arrangement found in which all touch the slab, and none of the slab's moves by over about 1.8 Å. Each energy is taken against that layer alone. Whatever the equation names is added to the whole layer. Whether such a layer would form, or last at a process's temperature, isn't tested here.", "the_layer_alone_in_rev-vdW-DF2": {"copies_by_their_bonds": {"Si to 1 Si": 9, "Si to 1 Co and 3 Si": 9}, "contacts_of_bonding_length_between_copies": {"Si–Si": 27}}, "known_errors": ["Against 9 binding energies of H, O and small molecules on Ru, Rh and Ir, derived from measurements, the mean absolute error was 0.33 eV (29% of the mean size) in rev-vdW-DF2, 0.49 (43%) in r²SCAN+rVV10, 0.33 (29%) in optB88-vdW and 0.29 (25%) in RPBE. In rev-vdW-DF2, all of them were too strong. RPBE's error is mostly that of NH₃ and two alkanes, which it binds too weakly or not at all. In rev-vdW-DF2, 7 differences between them of over 0.2 eV (0.61 on average) were 25% off, and 100% had the right sign. So rev-vdW-DF2 missed our pass mark (0.2 eV and 25%, with differences under 50% off and 85% right in sign). Trends between faces are barely tested. No measured case had a halogen, a precursor or a large ligand, or was on Mo or a compound.", "That check is of clean faces. Among spectators only two values were checked, water's binding among O on Ru and CO's barrier to burning among O on Rh (with 0.44 of a layer, against the measured 0.5), and the mean absolute error was 0.18 eV (20% of the mean size) in rev-vdW-DF2, 0.33 (37%) in r²SCAN+rVV10, 0.18 (21%) in optB88-vdW and 0.27 (30%) in RPBE. These are too few for a pass.", "A lower arrangement may exist. A fragment that is no step's reactant has seldom had such a start.", "Of 161 random states and tops on covered faces, a search twice as long from another seed found one lower by over 0.1 eV for 29 (18%), by 1.12 eV at most, and only a higher one for 25. It found one for 1 of the 2 that had none.", "In 14 random cases with no spin in the narrower cells, VASP's r²SCAN+rVV10 gave the saddles' heights over their two ends within 0.008 eV of this program's on average (1.0% of their mean size), and 0.04 eV at worst."], "search": "The learned potential PET-MAD relaxed 40 starts, and then 16 changes to the lowest. Another learned potential relaxed the lowest again, with more starts. DFT relaxed 3 of the proposed structures.", "reaction": "2 SiH4(g) → SiH3SiH2* + 1.5 H2(g)", "its_energy_eV": {"covered": {"rev-vdW-DF2": -0.78, "r²SCAN+rVV10": -0.87, "optB88-vdW": -0.81, "RPBE": -0.21, "range": "0.66 eV, 99% of their mean size (0.09 eV without RPBE)", "signs": "agree"}, "clean": {"rev-vdW-DF2": -1.31, "r²SCAN+rVV10": -1.72, "optB88-vdW": -1.04, "RPBE": -0.53}}, "rise_from_the_clean_face_eV": {"rev-vdW-DF2": 0.53, "r²SCAN+rVV10": 0.85, "optB88-vdW": 0.23, "RPBE": 0.32, "range": "0.62 eV, 128% of their mean size (0.62 eV without RPBE)", "signs": "agree"}, "in_rev-vdW-DF2": {"bonded": "Si to 1 Si", "bonded_on_the_clean_face": "Si to 1 Co and 1 Si (×2); H to 1 Co and 1 Si", "bonds_to_the_slab_Å": {"Si1–Si(l)": [2.36]}, "own_bonds_Å": {"Si1–H2": 1.5, "Si1–H3": 1.5, "Si1–Si4": 2.35, "Si4–H5": 1.49, "Si4–H6": 1.49, "Si4–H7": 1.5}, "bader_charge_e": 0.14, "bader_charges_e": {"Si1": 1.32, "H2": -0.63, "H3": -0.63, "Si4": 2.01, "H5": -0.65, "H6": -0.65, "H7": -0.64}, "work_function_eV": {"the_layer_alone": 5.13, "with_it": 4.86}, "wavenumbers_cm-1": "34 47 63 97 166 260 309 419 474 484 644 654 830 877 899 910 2114 2128 2138 2155 2163", "structure_Å": "Si1 0.00 0.00 4.92; H2 -0.86 1.16 5.32; H3 -0.72 -1.26 5.29; Si4 2.09 0.10 6.00; H5 2.83 1.32 5.58; H6 2.89 -1.12 5.67; H7 1.85 0.15 7.47; Si(l) 0.14 0.04 2.57"}, "notes_on_the_results": {"doubts": ["SiH3SiH2* on the clean face is 0.34 eV higher in rev-vdW-DF2 in the lowest pose found with no bond past the usual limit."]}, "run_times": ["a search for a fragment's layers with the learned potential PET-MAD (134 atoms): 4,875 s on 16 vCPUs (AMD EPYC).", "anneals by molecular dynamics, and relaxations with a learned potential, and not DFT (126 atoms): 145 s on one shared H100.", "relaxations with a learned potential, and not DFT, 2 runs (126 to 133 atoms): 2 to 14 s each on one shared H100.", "rev-vdW-DF2 relaxation of a slab in our DFT code, 6 runs (126 to 133 atoms): 55 to 505 s each on 16 vCPUs (AMD EPYC, Intel Xeon).", "rev-vdW-DF2 single point on a slab in our DFT code, with a search for lower electronic states, 4 runs (126 to 133 atoms): 41 to 831 s each on 16 vCPUs (AMD EPYC, Intel Xeon).", "a search for a fragment's poses with the learned potential PET-MAD (133 atoms): 259 s on 16 vCPUs (Intel Xeon).", "r²SCAN+rVV10 single point on a slab in our DFT code, with a search for lower electronic states, 2 runs (126 to 133 atoms): 258 to 603 s each on 16 vCPUs (AMD EPYC, Intel Xeon).", "optB88-vdW single point on a slab in our DFT code, with a search for lower electronic states, 2 runs (126 to 133 atoms): 83 to 92 s each on 16 vCPUs (AMD EPYC, Intel Xeon).", "RPBE single point on a slab in our DFT code, with a search for lower electronic states, 2 runs (126 to 133 atoms): 56 to 68 s each on 16 vCPUs (AMD EPYC).", "rev-vdW-DF2 force constants of an adsorbate by finite differences in our DFT code, 2 runs (133 atoms): 327 to 508 s each on 16 vCPUs (AMD EPYC)."]}